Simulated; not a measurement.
{"formula": "Cu2GaCl6", "space_group": "C2/m", "property": "electric field gradients and quadrupole couplings", "method": {"name": "r²SCAN+U+rVV10 (U = 3 eV on Cu)", "program": "dft", "known_error": "In our tests on 74 crystals, none a known magnet or with a U, 83 quadrupole couplings lay typically 10% from the measured ones, but small ones can be far off, and in four salts with nearly degenerate d orbitals Fe's Mössbauer splittings were mostly 1.6 to 3 times too large."}, "notes": ["The gradients are for atoms at rest. Vzz is the tensor's principal value of largest size. A coupling is the size of eQVzz/h, for the isotope's tabulated quadrupole moment Q (Stone, IAEA, INDC(NDS)-0833, 2021). A site's number counts its element's sites in the structure's order.", "The gradients are those of the magnetic state, whose order, uneven filling of the orbitals or slight distortion can give a site a gradient or an asymmetry that the structure's symmetry forbids. Where it makes a site's atoms differ, the largest is given. An NQR line leaves out the hyperfine field of that order, which would split it.", "The remaining notes are on the crystal's structure and ground state.", "In our tests on five chlorides and bromides, the gap in r²SCAN with a U was up to 1.5 eV too narrow.", "r²SCAN+U+rVV10 can choose the wrong magnetic order, or give one to a crystal that really has none."], "caution": "Some of these results are doubtful; see the notes after them.", "values": {"sites": {"Cu1": {"Vzz_1e21_V_per_m2": 7.89, "asymmetry": 0.59, "Vzz_axis": "along c", "isotope": "63Cu", "quadrupole_coupling_size_MHz": 42.0, "highest_NQR_line_MHz": 22.2}, "Cu2": {"Vzz_1e21_V_per_m2": 8.32, "asymmetry": 0.12, "Vzz_axis": "towards a neighbouring Cl", "isotope": "63Cu", "quadrupole_coupling_size_MHz": 44.3, "highest_NQR_line_MHz": 22.2}, "Ga": {"Vzz_1e21_V_per_m2": 2.91, "asymmetry": 0.14, "isotope": "69Ga", "quadrupole_coupling_size_MHz": 12.0, "highest_NQR_line_MHz": 6.03}, "Cl1": {"Vzz_1e21_V_per_m2": -13.0, "asymmetry": 0.83, "isotope": "35Cl", "quadrupole_coupling_size_MHz": 25.8, "highest_NQR_line_MHz": 14.3}, "Cl2": {"Vzz_1e21_V_per_m2": -14.3, "asymmetry": 0.36, "isotope": "35Cl", "quadrupole_coupling_size_MHz": 28.2, "highest_NQR_line_MHz": 14.4}, "Cl3": {"Vzz_1e21_V_per_m2": 17.2, "asymmetry": 0.56, "isotope": "35Cl", "quadrupole_coupling_size_MHz": 33.9, "highest_NQR_line_MHz": 17.8}, "Cl4": {"Vzz_1e21_V_per_m2": 16.5, "asymmetry": 0.65, "isotope": "35Cl", "quadrupole_coupling_size_MHz": 32.6, "highest_NQR_line_MHz": 17.4}}}, "structure": {"cell": {"a": 13.298, "b": 12.046, "c": 5.91, "beta": 114.14}, "sites": [["Cu", "4i", 0.1967, 0, 0.0861], ["Cu", "4i", 0.3023, 0, 0.7692], ["Ga", "4g", 0, 0.2464, 0], ["Cl", "4i", 0.1544, 0, 0.4167], ["Cl", "4i", 0.3747, 0, 0.1724], ["Cl", "8j", 0.098, 0.1536, 0.8426], ["Cl", "8j", 0.1161, 0.3382, 0.322]], "relaxed_in": "r²SCAN+U+rVV10 (U = 3 eV on Cu)", "starting_structure": "a calculated one from the Alexandria database"}, "ground_state": {"method": "r²SCAN+U+rVV10", "program": "dft", "energy_above_hull_meV_per_atom": 46, "magnetic_order": "antiferromagnetic", "kind_of_order_is_decided_in_this_method": false}, "notes_on_the_results": {"notes": ["By Löwdin's projections, Cu1's d orbitals hold 9.72 electrons, and dxy + dx²−y² − (dxz + dyz)/2 − dz² is +0.18, with z along the axis of Vzz; Cu2's d orbitals hold 9.57 electrons, and dxy + dx²−y² − (dxz + dyz)/2 − dz² is +0.39, with z along the axis of Vzz. These counts move charge from anions to cations, so they compare only between sites with like neighbours, and to about 0.03 electron. A positive imbalance makes Vzz more positive, but uneven p orbitals, which aren't counted, often outweigh it.", "Where the asymmetry is near 1, Vzz's sign and axis say little.", "The remaining notes are on the crystal's structure and ground state.", "The crystal's relaxation began in space group C2/c with 18 atoms in the primitive cell, and didn't keep that symmetry.", "The magnetic order is undecided, since the lowest states are too close to rank with confidence.", "The gap depends on the order: in r²SCAN+U+rVV10 and on the same k-points, another state, with a net moment of 1.0 μB per formula unit, has a gap that is 0.06 eV narrower.", "The electrons with a U may settle in several states, and this is the lowest that a search found in this cell."]}, "run_times": {"this_property": ["r²SCAN+U+rVV10 single point with electric field gradients (72 atoms, 64 k-points, spin-polarised): 33 min on 32 vCPUs (Intel Xeon).", "r²SCAN+U+rVV10 single point (72 atoms, 64 k-points, spin-polarised): 48 min on 32 vCPUs (Intel Xeon).", "Together these used 43 vCPU-hours."]}}